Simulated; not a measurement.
{"formula": "Rh(NH3)3Cl3", "space_group": "P2_1/m", "property": "spin–orbit splittings at the band edges", "method": {"name": "r²SCAN with spin–orbit coupling", "program": "dft", "known_error": "In our tests on 11 semiconductors with no atom heavier than tellurium, r²SCAN's split-off energies were typically 5% under the measured ones (in Carrier and Wei, arXiv:cond-mat/0403409), while its gaps are usually too narrow, and its spin splittings have had only one test against measurement (Sakano et al., arXiv:1205.3005)."}, "notes": ["The bands, and so the gap, were made self-consistent with spin–orbit coupling, with no atom moved.", "The crystal has an inversion, which with time reversal keeps every level twofold, so no band's spins are split.", "Coordinates of k are in the reciprocal axes of the conventional cell.", "The remaining notes are on the crystal's structure and ground state.", "In a crystal of molecules, the gap in r²SCAN+rVV10 was typically 35 to 45% narrower than by G₀W₀ in our tests."], "structure": {"cell": {"a": 5.417, "b": 9.691, "c": 6.534, "beta": 94.81}, "sites": [["Rh", "2e", 0.0174, 0.25, 0.2872], ["N", "2e", 0.1982, 0.25, 0.0241], ["N", "4f", 0.2541, 0.0988, 0.4048], ["H", "2e", 0.3869, 0.25, 0.0501], ["H", "4f", 0.1471, 0.1645, 0.9398], ["H", "4f", 0.2328, 0.0113, 0.318], ["H", "4f", 0.2207, 0.0719, 0.5514], ["H", "4f", 0.4361, 0.127, 0.4068], ["Cl", "2e", 0.8124, 0.25, 0.5964], ["Cl", "4f", 0.2498, 0.5757, 0.8568]], "relaxed_in": "r²SCAN+rVV10", "starting_structure": "a calculated one from the Materials Project"}, "values": {"r²SCAN_gap_without_the_coupling_eV": 2.95, "r²SCAN_gap_with_the_coupling_eV": 2.94, "valence_top_at": "zone-boundary point k = (0.5, 0, −0.5)", "conduction_bottom_at": "near k = (0.48, 0, 0.06)", "valence_spin_splitting_meV": 0, "valence_spin_splitting_coefficient_α_eV_Å": 0, "conduction_spin_splitting_meV": 0, "conduction_spin_splitting_coefficient_α_eV_Å": 0}, "ground_state": {"method": "r²SCAN+rVV10", "program": "dft", "energy_above_hull_meV_per_atom": 0, "magnetic_order": "none"}, "notes_on_the_results": {"notes": ["Without the coupling, neither edge is a threefold level that lies clear of the other bands, so no split-off energy is given."]}, "run_times": {"this_property": ["r²SCAN single point (32 atoms, 36 k-points): 10 s on 4 vCPUs (AMD EPYC).", "r²SCAN single point (32 atoms, 120 k-points): 11 s on 16 vCPUs (AMD EPYC).", "r²SCAN single point with band energies, 3 runs (32 atoms, 36 k-points): from 7 s (bands at 19 k-points) to 13 s (bands at 95 k-points) on 16 vCPUs (AMD EPYC), summing to 29 s.", "r²SCAN+SOC single point with band energies (32 atoms, 36 k-points, with a search for the band edges over many further k-points): 16 s on 16 vCPUs (AMD EPYC).", "Together these used 16 vCPU-minutes."]}}